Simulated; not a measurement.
{"series": "A metal's adatom takes a ligand from the terrace and desorbs (the metal and its face: Ta on Ta(110); the atoms of that element that it already has: 4; its other ligands, which are O atoms: 0; the atoms of that element on the cell's terrace: 4)", "what_changes": "the element that it takes", "about": "These values are gathered from the members' own records, and the series may have further members that aren't given here. A pair of members is compared in the methods that have both. The methods disagree on it if two put it in opposite orders, each by more than any stated margin, and it's otherwise too close to tell if one is within that margin. Signs are counted likewise. A percentage is null where the mean size is within the margin. Agreement between methods doesn't show that they're right.", "quantities": [{"quantity": "the reaction energy of the ligand's uptake, to the lowest adsorbed product found, in eV"}, {"quantity": "the desorption energy of the lowest adsorbed product found, in eV"}, {"quantity": "the reaction energy, to the product in the gas, in eV", "methods_and_checks": ["Plane-wave PAW DFT on slabs in the DFT code, with no zero-point terms. A learned potential proposed the structures, r²SCAN+rVV10 converged them, and any other method is a single point on those. This sort of step hasn't been checked against measurements. In a related check of 14 measured bonds of H, O, Cl and I atoms to metals, r²SCAN+rVV10 overbound by a mean 12% (28% in the four with a halogen), where RPBE erred by 5%. RPBE has no dispersion term, so can put a state that dispersion binds, as it does a large adsorbed molecule, far too high. The methods' agreement is therefore also counted without it."], "agreement": {"margin": 0.03, "all methods but RPBE": {"on_each_pair's_order": {"agree": 3, "disagree": 0}}, "all methods": {"on_each_pair's_order": {"agree": 3, "disagree": 0}}, "rev-vdW-DF2 against r²SCAN+rVV10": {"on_each_pair's_order": {"agree": 3, "disagree": 0}, "mean_difference": -0.843, "mean_absolute_difference_as_percent_of_the_mean_size": 15.4}, "RPBE against r²SCAN+rVV10": {"on_each_pair's_order": {"agree": 3, "disagree": 0}, "mean_difference": -2.94, "mean_absolute_difference_as_percent_of_the_mean_size": 53.6}}}]}